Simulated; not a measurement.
{"material": "Ru(0001) on NaCl(110) (rock salt structure)", "family": "metal films on oxides and halides", "design": {"metal": "Ru(0001)", "substrate": "NaCl(110)"}, "interface": "Ru(0001) on NaCl(110) (rock salt structure)", "metal_structure": "hcp", "model": "A clean film on a clean face, at 0 K. It is strained to a common cell with at least six of its atoms to a layer, and never to a smaller one or a multiple of that, even where the two lattices match, so it usually meets the face at many different sites. The work of adhesion is the work to part them, or twice the metal's surface energy if that is less. The contact angle follows from it by the Young–Dupré equation.", "method": "r²SCAN+rVV10 with PAW at 450 eV, in the DFT code. The learned potential PET-MAD searched for the face's reconstruction and the film's placing, and DFT relaxed the lowest that it found, with the ceramic's lower half held and the film's outer layers rigid. There is no dipole correction. Each material's crystal and surface energy, and an insulator's band edges, were calculated once beforehand, and aren't among this design's timed runs.", "check_against_measurements": {"summary": "The work of adhesion was compared with published wetting, mostly read at second hand (Harding 1970, Ogino 1973, Li 1992, Gladkikh 2015, and others). Nearly all is of liquid drops, whose works were divided by 0.78, the median ratio of the liquids' measured tensions to the calculated surface energies. On 46 pairs, changes were 0.73 J/m² off, against 0.84 for predicting none, but changes of substrate alone were no better than predicting none, and Fe, Co and Ni on silica came out about 1 J/m² too low. So the least change is supported only for a change of metal. A single contact angle, fitted to all pairs, does better, at 0.60. Pairs that reacted in the laboratory were left out, though some are allowed here, such as Ti on MgO. The angle was not scored, and the height and the barrier are unchecked. Three pairs that were found later, on Y₂O₃ and BaTiO₃, were missed by 0.4 to 0.6 J/m², and leave those figures nearly as they are. Only 16 of the listed crystals were compared, so the rest are unchecked, as are films of Sb, Bi and compounds.", "properties": {"work of adhesion": {"bar": "missed, with an error in a change of 0.73 J/m² where at most 0.45 was allowed, and 73% of signs right where 80% were needed", "least_change_taken_as_resolved": "0.8 J/m²"}}, "failed": {"a work of adhesion's change between two substrates": "an error in a change of 0.68 J/m², against a bar of 0.45 and 0.60 for predicting no change"}}, "known_limit": "The work to part is the strained film's, while the metal's surface energy is the unstrained one. The contact angle, the cap on the work of adhesion and any interface energy therefore mix the two, and may be biased where the strain changes the film's area by over 5%, as it does in this cell. The size of that bias wasn't calculated.", "work_of_adhesion_J_per_m2": 0.65, "work_to_part_J_per_m2": 0.65, "work_to_part_before_sides_relax_J_per_m2": 0.69, "work_to_part_by_PET_MAD_J_per_m2": 0.34, "given_back_as_sides_relax_J_per_m2": {"film": 0.03, "ceramic": 0.01}, "contact_angle_degrees": 143, "metal_surface_energy_J_per_m2": 3.24, "ceramic_surface_energy_mean_of_both_faces_J_per_m2": 0.47, "first_layer_above_highest_ceramic_atom_angstrom": 2.67, "first_layer_to_nearest_ceramic_atom": {"Ru–Na": {"least_angstrom": 2.93, "mean_angstrom": 3.44, "film_atoms": 11, "film_atoms_near_the_least": 5, "near_means_within_angstrom": 0.35}, "Ru–Cl": {"least_angstrom": 2.7, "mean_angstrom": 3.31, "film_atoms": 11, "film_atoms_near_the_least": 3, "near_means_within_angstrom": 0.35}}, "in_the_top_angstrom_of_a_cell_of_the_bare_face": "1 Cl and 1 Na", "area_angstrom2": 65.7, "film_principal_strains": [0.0064, -0.0562], "angle_as_laid_between_film_shortest_in_plane_bond_and_face_shortest_repeat_degrees": 11.4, "k_mesh": [4, 3, 1], "electron_barrier_with_HSE06_edges_eV": 2.63, "ceramic_HSE06_gap_on_its_mesh_eV": 6.65, "barrier_range_over_the_middle_atoms_eV": 0.2, "barrier_definition": "The bulk's HSE06 conduction edge, lined up on the electrostatic potential at the slab's middle atoms, less the slab's r²SCAN+rVV10 Fermi level. The range is the span of those atoms' line-ups. That span is between single sites of a thin, relaxed slab, and isn't the mean's error. In 173 test designs the innermost atoms alone moved the mean by at most about 0.25 eV.", "bulk_HSE06_and_r2SCAN_edges_seconds_on_16_CPUs": 3, "structure_relaxed_by_PET_MAD": {"cell_angstrom": [[3.937, 5.567, 0.0], [-7.873, 5.567, 0.0], [0.0, 0.0, 28.096]], "elements": ["Na", "Na", "Na", "Cl", "Cl", "Cl", "Na", "Na", "Na", "Cl", "Cl", "Cl", "Na", "Na", "Na", "Cl", "Cl", "Cl", "Na", "Na", "Na", "Cl", "Cl", "Cl", "Na", "Na", "Na", "Cl", "Cl", "Cl", "Ru", "Ru", "Ru", "Ru", "Ru", "Ru", "Ru", "Ru", "Ru", "Ru", "Ru", "Ru", "Ru", "Ru", "Ru", "Ru", "Ru", "Ru", "Ru", "Ru", "Ru", "Ru", "Ru", "Ru", "Ru", "Ru", "Ru", "Ru", "Ru", "Ru", "Ru", "Ru", "Ru", "Ru", "Ru", "Ru", "Ru", "Ru", "Ru", "Ru", "Ru", "Ru", "Ru", "Ru"], "positions_angstrom": [[-1.974, 8.356, 5.679], [1.963, 2.788, 5.679], [-1.974, 2.788, 5.679], [-1.961, 5.567, 5.5], [-5.898, 5.567, 5.5], [1.975, 5.567, 5.5], [-3.927, 5.57, 7.423], [-7.864, 5.57, 7.423], [0.01, 5.57, 7.423], [-3.937, 8.351, 7.505], [-0.0, 2.784, 7.505], [-3.937, 2.784, 7.505], [-1.968, 8.351, 9.481], [1.968, 2.784, 9.481], [-1.968, 2.784, 9.481], [-1.968, 5.567, 9.481], [-5.905, 5.567, 9.481], [1.968, 5.567, 9.481], [-3.922, 5.583, 11.464], [3.932, 5.588, 11.498], [-0.022, 5.561, 11.408], [-3.904, 8.386, 11.498], [0.001, 2.766, 11.457], [-3.954, 2.801, 11.469], [-1.938, 8.35, 13.376], [1.98, 2.84, 13.339], [-1.966, 2.751, 13.322], [-1.866, 5.477, 13.51], [-5.852, 5.712, 13.496], [1.765, 5.58, 13.51], [-0.001, 10.007, 16.209], [-0.712, 7.544, 16.206], [2.484, 10.563, 16.088], [-1.782, 12.043, 16.102], [-2.516, 9.509, 16.218], [0.717, 12.6, 16.198], [-3.584, 14.072, 16.173], [-4.284, 11.553, 16.224], [-1.062, 14.595, 16.208], [-6.076, 13.592, 16.23], [-6.77, 11.043, 16.105], [-0.378, 11.528, 18.281], [-1.074, 8.987, 18.301], [2.143, 12.012, 18.281], [-2.146, 13.527, 18.266], [-2.872, 11.026, 18.288], [-3.582, 8.476, 18.292], [-3.951, 15.588, 18.225], [-4.652, 13.036, 18.303], [-5.393, 10.511, 18.29], [1.435, 9.506, 18.272], [-7.163, 12.513, 18.289], [0.004, 10.024, 20.468], [-0.712, 7.494, 20.468], [2.509, 10.53, 20.468], [-1.786, 12.049, 20.468], [-2.501, 9.518, 20.468], [0.72, 12.555, 20.468], [-3.575, 14.073, 20.468], [-4.291, 11.543, 20.468], [-1.07, 14.579, 20.468], [-6.08, 13.567, 20.468], [-6.796, 11.037, 20.468], [-0.354, 11.543, 22.596], [-1.07, 9.012, 22.596], [2.151, 12.049, 22.596], [-2.143, 13.567, 22.596], [-2.859, 11.037, 22.596], [-3.575, 8.506, 22.596], [-3.933, 15.592, 22.596], [-4.648, 13.061, 22.596], [-5.364, 10.53, 22.596], [1.435, 9.518, 22.596], [-7.154, 12.555, 22.596]]}, "structure_relaxed_by_DFT": {"cell_angstrom": [[3.937, 5.567, 0.0], [-7.873, 5.567, 0.0], [0.0, 0.0, 28.096]], "elements": ["Na", "Na", "Na", "Cl", "Cl", "Cl", "Na", "Na", "Na", "Cl", "Cl", "Cl", "Na", "Na", "Na", "Cl", "Cl", "Cl", "Na", "Na", "Na", "Cl", "Cl", "Cl", "Na", "Na", "Na", "Cl", "Cl", "Cl", "Ru", "Ru", "Ru", "Ru", "Ru", "Ru", "Ru", "Ru", "Ru", "Ru", "Ru", "Ru", "Ru", "Ru", "Ru", "Ru", "Ru", "Ru", "Ru", "Ru", "Ru", "Ru", "Ru", "Ru", "Ru", "Ru", "Ru", "Ru", "Ru", "Ru", "Ru", "Ru", "Ru", "Ru", "Ru", "Ru", "Ru", "Ru", "Ru", "Ru", "Ru", "Ru", "Ru", "Ru"], "positions_angstrom": [[-1.974, 8.356, 5.679], [1.963, 2.788, 5.679], [-1.974, 2.788, 5.679], [-1.961, 5.567, 5.5], [-5.898, 5.567, 5.5], [1.975, 5.567, 5.5], [-3.927, 5.57, 7.423], [-7.864, 5.57, 7.423], [0.01, 5.57, 7.423], [-3.937, 8.351, 7.505], [-0.0, 2.784, 7.505], [-3.937, 2.784, 7.505], [-1.968, 8.351, 9.481], [1.968, 2.784, 9.481], [-1.968, 2.784, 9.481], [-1.968, 5.567, 9.481], [-5.905, 5.567, 9.481], [1.968, 5.567, 9.481], [-3.923, 5.578, 11.503], [3.922, 5.574, 11.521], [-0.016, 5.567, 11.452], [-3.929, 8.367, 11.465], [-0.007, 2.772, 11.431], [-3.949, 2.797, 11.44], [-1.954, 8.352, 13.348], [1.942, 2.815, 13.328], [-1.967, 2.782, 13.31], [-1.904, 5.513, 13.494], [-5.872, 5.653, 13.496], [1.834, 5.58, 13.486], [0.003, 10.012, 16.194], [-0.714, 7.532, 16.19], [2.497, 10.544, 16.103], [-1.789, 12.052, 16.108], [-2.52, 9.518, 16.191], [0.718, 12.582, 16.182], [-3.592, 14.066, 16.177], [-4.293, 11.553, 16.191], [-1.065, 14.58, 16.196], [-6.087, 13.582, 16.22], [-6.78, 11.04, 16.111], [-0.368, 11.519, 18.278], [-1.072, 8.979, 18.25], [2.14, 12.018, 18.27], [-2.154, 13.535, 18.249], [-2.874, 11.016, 18.258], [-3.579, 8.468, 18.237], [-3.941, 15.564, 18.218], [-4.651, 13.03, 18.283], [-5.377, 10.499, 18.25], [1.432, 9.491, 18.238], [-7.167, 12.518, 18.274], [0.006, 10.024, 20.418], [-0.71, 7.494, 20.418], [2.511, 10.53, 20.418], [-1.783, 12.049, 20.418], [-2.499, 9.518, 20.418], [0.722, 12.555, 20.418], [-3.573, 14.073, 20.418], [-4.288, 11.543, 20.418], [-1.068, 14.579, 20.418], [-6.078, 13.567, 20.418], [-6.794, 11.036, 20.418], [-0.352, 11.542, 22.546], [-1.068, 9.012, 22.546], [2.153, 12.049, 22.546], [-2.141, 13.567, 22.546], [-2.857, 11.036, 22.546], [-3.573, 8.506, 22.546], [-3.931, 15.591, 22.546], [-4.646, 13.061, 22.546], [-5.362, 10.53, 22.546], [1.437, 9.518, 22.546], [-7.152, 12.555, 22.546]]}, "run_times": ["search of a film's placings with PET-MAD (74 atoms): 60 s on 16 vCPUs (AMD EPYC).", "r²SCAN+rVV10 relaxation of a slab, 5 runs (30 to 74 atoms): 22 to 84 s each on 16 vCPUs (AMD EPYC).", "r²SCAN+rVV10 levels of a slab (74 atoms): 36 s on 16 vCPUs (AMD EPYC)."]}